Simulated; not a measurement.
{"formula": "WAl", "space_group": "Fd-3m", "property": "plasma frequency and Fermi velocity", "method": {"name": "r²SCAN", "program": "The DFT code and BoltzTraP2 26.3.1", "known_error": "In our tests on 28 metals, its plasma frequencies missed the measured ones by 13% in the median and were mostly too high, most of all in the magnets Fe and FeSn, at 1.7 and 2.6 times the measured."}, "notes": ["BoltzTraP2 interpolated the bands from 1771 irreducible k-points. The sums over the Fermi surface are at 300 K, without spin–orbit coupling. The plasma frequency is Drude's, unscreened. All electrons are taken to have one mean free path λ, which isn't calculated. Correlations that make electrons heavier are left out."], "caution": "The crystal's structure or ground state is in some doubt; see the notes after the results.", "values": {"plasma_frequency_eV": 2.95, "rms_fermi_velocity_1e5_m_per_s": 5.3, "resistivity_times_mean_free_path_1e-16_ohm_m2": 33.6}, "structure": {"origin_choice": 2, "cell": {"a": 6.22}, "sites": [["W", "8a", 0.125, 0.125, 0.125], ["Al", "8b", 0.375, 0.375, 0.375]], "relaxed_in": "r²SCAN", "starting_structure": "a calculated one from the Alexandria database"}, "ground_state": {"method": "r²SCAN", "program": "dft", "energy_above_hull_meV_per_atom": 78, "magnetic_order": "none"}, "notes_on_the_results": {"notes": ["On their own k-mesh, these sums have 0.18 states per eV and atom at the Fermi level.", "The remaining notes are on the crystal's structure and ground state.", "Another structure of this formula, one from Alexandria in space group P4/nmm, lies 51 meV per atom below the crystal."]}, "run_times": {"this_property": ["r²SCAN single point with band energies, 8 runs (4 atoms, 9×9×9 k-mesh): from 7 s (bands at 56 k-points) to 16 s (bands at 752 k-points) on 4 vCPUs (Intel Xeon), summing to 85 s.", "r²SCAN single point with band energies (4 atoms, 9×9×9 k-mesh, bands at 1,771 k-points): 13 s on 16 vCPUs (Intel Xeon).", "BoltzTraP2, band interpolation and Boltzmann transport, 5 runs (4 atoms, 3 bands): from 10 s (120 irreducible k-points) to 57 s (1,771 irreducible k-points) on 4 vCPUs (AMD EPYC), summing to 1.8 min.", "Together these used 16 vCPU-minutes."]}}